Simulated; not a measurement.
{"formula": "Ba4AlNbO8", "space_group": "Cmmm", "property": "elastic stiffness", "method": {"name": "r²SCAN, from the stresses under strains of about 1% with the atoms relaxed, at 0 K", "program": "dft", "known_error": "In our tests of r²SCAN on semiconductors and insulators without moments, the bulk modulus was typically 6% from the measured one (167 crystals), and the shear modulus 4%, mostly too high (57)."}, "notes": ["The constants are the independent ones, in Voigt's notation, with x along a and y in the plane of a and b.", "The first three moduli are a polycrystal's, as Hill's means of Reuss's and Voigt's bounds, and they give the sound speeds and the Debye temperature. The hydrostatic bulk modulus is a single crystal's, in the limit of zero pressure. The minimum conductivity is Cahill's estimate of what vibrations alone would carry in the same solid fully disordered, at high temperature, and isn't the crystal's.", "An elastically stable crystal can still have unstable vibrations.", "The remaining notes are on the crystal's structure and ground state.", "In a wide-gap oxide of Ti, V, Nb, Ta, Mo or W, the gap in r²SCAN is typically 0 to 15% below the measured edge of absorption, by our tests."], "structure": {"cell": {"a": 5.666, "b": 13.356, "c": 5.657}, "sites": [["Ba", "4i", 0, 0.3518, 0], ["Ba", "4j", 0, 0.1442, 0.5], ["Al", "2a", 0, 0, 0], ["Nb", "2c", 0.5, 0, 0.5], ["O", "4i", 0, 0.1443, 0], ["O", "4j", 0, 0.349, 0.5], ["O", "8o", 0.2504, 0, 0.2502]], "relaxed_in": "r²SCAN", "starting_structure": "a calculated one, made by putting other elements into a structure from the Materials Project or the Crystallography Open Database and relaxing it with the learned potential PET-OMat"}, "values": {"bulk_modulus_GPa": 110, "shear_modulus_GPa": 53.0, "young_modulus_GPa": 137, "poisson_ratio": 0.29, "elastically_stable": true, "elastic_constants_GPa": {"C11": 218, "C12": 75.7, "C13": 39.6, "C22": 179, "C23": 72.7, "C33": 218, "C44": 43.2, "C55": 47.5, "C66": 42.1}, "density_g_per_cm3": 6.18, "hydrostatic_bulk_modulus_GPa": 110, "bulk_modulus_bounds_GPa": [110, 110], "shear_modulus_bounds_GPa": [51.0, 55.0], "universal_anisotropy_index": 0.39, "bulk_over_shear_modulus": 2.08, "young_moduli_along_x_y_z_GPa": [185, 137, 188], "linear_compressibilities_along_x_y_z_per_TPa": [2.97, 3.1, 3.01], "longitudinal_sound_speed_km_per_s": 5.41, "transverse_sound_speed_km_per_s": 2.93, "mean_sound_speed_km_per_s": 3.27, "debye_temperature_K": 392, "minimum_lattice_thermal_conductivity_W_per_m_K": 1.0}, "ground_state": {"method": "r²SCAN", "program": "dft", "energy_above_hull_meV_per_atom": 20, "magnetic_order": "none"}, "notes_on_the_results": {"notes": ["The remaining notes are on the crystal's structure and ground state.", "The crystal lies 20 meV per atom above another structure of this formula, one built by analogy with a form of Sr₄AlNbO₈, in space group P2_1/c."]}, "run_times": {"this_property": ["r²SCAN relaxation in a fixed cell for the elastic constants, 7 runs (14 atoms, 96 k-points): from 13 s (2 steps) to 35 s (4 steps) on 4 vCPUs, summing to 3.1 min."]}}